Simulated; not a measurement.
{"formula": "Ti2OF5", "space_group": "P3_221", "property": "electronic permittivity and Born charges", "method": {"name": "HSE06 perturbation theory, with the ions held, on the structure from r²SCAN+U (U = 1.4 eV on Ti), in its magnetic order", "program": "dft", "known_error": "In our tests of HSE06 on 15 magnetic insulators, beside four in which it gave no value or didn't finish, the electronic permittivity was typically 6% from the measured one, and no crystal's mean error was much over 10%, except in two compounds of Eu, whose values were 20 and 51% too high."}, "notes": ["The indices and the reflectance, at normal incidence, hold well below the gap and above the vibrations, and the polarisability is by Clausius and Mossotti's relation. A single permittivity is a mean over directions, and the single index and the reflectance follow from the mean electronic permittivity. The principal indices are listed lowest first, and the birefringence is their spread.", "Tensors have x along a and y in the plane of a and b, and a Born tensor is that of the atom at its site's listed position, with a row for each direction of the field. An element's sites are numbered in the structure's order.", "The remaining notes are on the crystal's structure and ground state.", "In our tests on five chlorides and bromides, the gap in r²SCAN with a U was up to 1.5 eV too narrow. We have tested no fluoride, whose gap may be several eV too narrow.", "r²SCAN+U can choose the wrong magnetic order, or give one to a crystal that really has none.", "A U can give moments to a compound with one d electron that really has none, as it does the metal SrVO₃, and VO₂, whose ions really pair."], "caution": "Some of these results are doubtful; see the notes after them.", "values": {"electronic_permittivity": 4.14, "refractive_index": 2.03, "principal_refractive_indices": [1.889, 1.889, 2.297], "birefringence": 0.408, "reflectance_below_the_gap": 0.116, "electronic_polarisability_Å3_per_formula_unit": 13.7, "electronic_permittivity_tensor": [[3.57, 0, 0], [0, 3.57, 0], [0, 0, 5.28]], "born_charges_e": [{"site": "Ti", "mean": 2.54, "tensor": [[2.68, 0.85, 3.68], [1.09, 3.32, -1.99], [2.63, -2.53, 1.63]]}, {"site": "O", "mean": 2.39, "tensor": [[-0.75, 0, 0], [0, 3.32, -3.7], [0, -7.01, 4.62]]}, {"site": "F1", "mean": -1.8, "tensor": [[-0.69, 0, 0], [0, -1.32, 0.82], [0, 3.84, -3.38]]}, {"site": "F2", "mean": -1.73, "tensor": [[-0.5, 0.27, -0.02], [0.11, -2.02, 0.92], [0.2, 2.64, -2.67]]}, {"site": "F3", "mean": -1.11, "tensor": [[-0.68, 1.71, -1.67], [0.13, -3.07, 1.86], [-0.17, -0.96, 0.42]]}]}, "structure": {"cell": {"a": 5.374, "c": 13.504}, "sites": [["Ti", "6c", 0.0156, 0.3227, 0.0788], ["O", "3a", 0.867, 0, "2/3"], ["F", "3b", 0.7703, 0, "1/6"], ["F", "6c", 0.1223, 0.681, 0.5067], ["F", "6c", 0.2372, 0.6831, 0.0039]], "relaxed_in": "r²SCAN+U (U = 1.4 eV on Ti)", "starting_structure": "a guess, made by putting other elements into another crystal's structure, and relaxing or resizing it with learned potentials"}, "ground_state": {"method": "r²SCAN+U", "program": "dft", "energy_above_hull_meV_per_atom": 21, "magnetic_order": "ferromagnetic", "kind_of_order_is_decided_in_this_method": false}, "notes_on_the_results": {"notes": ["For one entry of the Born tensor of the site O, r²SCAN+U gives −3.80 e and HSE06 gives −7.01 e. So large a difference is rare in our runs, and either calculation's Born charges may be far off, as may any figure that rests on them.", "Where the gap without exact exchange is narrow or closed, as it is here, HSE06's electronic permittivity can be far off.", "In HSE06, a Born charge on O is over +5 e in one direction, as in very few of our runs. So the electrons may be near an instability, and these values far off.", "The structure's stability wasn't tested in HSE06. In r²SCAN+U a vibration at Γ is imaginary, at 588i cm⁻¹.", "The remaining notes are on the crystal's structure and ground state.", "The search of magnetic orders also led to another form, with space group C2 and 13.80 Å³ per atom, which is 5 meV per atom lower.", "Another structure of this formula, one built by analogy with a form of V₂OF₅, in space group P2_1, lies 11 meV per atom below the crystal.", "The magnetic order is undecided, since the lowest states are too close to rank with confidence.", "The gap depends on the order: in r²SCAN+U and on the same k-points, another state, with opposed spins and no net moment, has no gap."]}, "run_times": {"this_property": ["HSE06 single point (24 atoms, 36 k-points, spin-polarised): 2.9 min on 16 vCPUs (Intel Xeon).", "HSE06 DFPT permittivity and Born charges with their ground state (24 atoms, 36 k-points, further k-points of its own for the field's response, spin-polarised): 14 min on 32 vCPUs (Intel Xeon).", "Together these used 8.1 vCPU-hours."]}}